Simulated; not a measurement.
{"formula": "CaNb2O6", "space_group": "Pbam", "property": "orbital make-up of the electronic states", "method": {"name": "r²SCAN, with Löwdin's projections of the states", "program": "our DFT code", "known_error": "In our tests on 61 crystals, our DFT code and VASP agreed within 0.05 eV on a centre and 1 point on a share nine times in ten, but another choice of orbitals often changes a share by 10 to 60% of itself, and typically moves a centre by 0.1 eV, or by 0.3 for an early metal's d and 0.7 for a metal's p."}, "notes": ["Our DFT code projects the states on free atoms' orbitals, made orthogonal by Löwdin's method, and our own script averages over energy, so counts and shares are approximate.", "A shell's centre is the mean energy of the middle 80% of its filled states, over all its element's atoms, and its marks are the means around their 10% and 90% points. Its count includes its share of the bonds, so a formally empty shell has one too.", "What a shell has below the lowest energy that is counted, as in the 2s bands of N, O and F, is left out, so its count can be short.", "Energies are from the valence-band top, and states are counted down to −12 eV. A shell may have gaps between its marks, so its centre is a mean and needn't be a level. Weight in a distant band can pull a mark far out, and the centre too.", "The shares of the highest filled and the lowest empty state are means over any states that are degenerate with them. Those within 0.3 eV can differ, since a flatter band nearby can outweigh that state.", "The rest of the states lies in shells that aren't named, such as most elements' outer s, or in no orbital, as between the atoms. Most metals' empty p shells aren't projected on, so their neighbours' counts and shares take in part of that weight.", "The empty d shell of Ca is projected on for the shares, and not for the counts.", "The d shell of Ca is wide enough to take in part of the neighbours' states, so its weight in the filled states can be too high.", "The remaining notes are on the crystal's structure and ground state.", "In a wide-gap oxide of Ti, V, Nb, Ta, Mo or W, the gap in r²SCAN is typically 0 to 15% below the measured edge of absorption, by our tests."], "structure": {"cell": {"a": 5.53, "b": 11.225, "c": 3.792}, "sites": [["Ca", "2a", 0, 0, 0], ["Nb", "4h", 0.0399, 0.3578, 0.5], ["O", "4g", 0.1126, 0.3764, 0], ["O", "4h", 0.1068, 0.7888, 0.5], ["O", "4h", 0.2322, 0.5375, 0.5]], "relaxed_in": "r²SCAN", "starting_structure": "a guess, made by putting other elements into another crystal's structure, and relaxing or resizing it with learned potentials"}, "values": {"filled_shells": {"Nb 4d": {"electrons_per_atom": 2.5, "centre_eV": -3.69, "lower_mark_eV": -4.9, "upper_mark_eV": -1.8}, "O 2p": {"electrons_per_atom": 4.9, "centre_eV": -2.26, "lower_mark_eV": -4.5, "upper_mark_eV": -0.6}}, "shares_within_0.3_eV_of_the_valence_band_top_percent": {"O 2p": 97, "Nb 4d": 1, "Ca 3d": 1, "the rest": 1}, "shares_within_0.3_eV_of_the_conduction_band_bottom_percent": {"Nb 4d": 87, "O 2p": 10, "Ca 3d": 2, "the rest": 1}, "shares_of_the_highest_filled_state_percent": {"O 2p": 99, "the rest": 1}, "shares_of_the_lowest_empty_state_percent": {"Nb 4d": 93, "O 2p": 5, "Ca 3d": 2}}, "ground_state": {"method": "r²SCAN", "program": "our DFT code", "energy_above_hull_meV_per_atom": 61, "magnetic_order": "none"}, "notes_on_the_results": {"notes": ["The remaining notes are on the crystal's structure and ground state.", "The crystal lies 61 meV per atom above another structure of this formula, a measured one (COD 9000191) in space group Pbcn."]}, "run_times": {"this_property": ["Our DFT code, r²SCAN single point with density of states, 2 runs (18 atoms, 105 k-points, 750-point k-mesh for the density of states): 22 to 23 s each on 16 vCPUs (AMD EPYC).", "Of these, the runs added for the analysis of the shells (methods run: r²SCAN) used 6.1 vCPU-minutes.", "Of these, the runs added for the analysis of the band edges (methods run: r²SCAN) used 5.9 vCPU-minutes.", "A calculation may also rest on runs that weren't added for it."]}}